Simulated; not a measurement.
{"formula": "La3CoBi", "space_group": "I4/mcm", "property": "orbital make-up of the electronic states", "method": {"name": "r²SCAN+rVV10, with Löwdin's projections of the states", "program": "our DFT code", "known_error": "In our tests on 61 crystals, our DFT code and VASP agreed within 0.05 eV on a centre and 1 point on a share nine times in ten, but another choice of orbitals often changes a share by 10 to 60% of itself, and typically moves a centre by 0.1 eV, or by 0.3 for an early metal's d and 0.7 for a metal's p."}, "notes": ["Our DFT code projects the states on free atoms' orbitals, made orthogonal by Löwdin's method, and our own script averages over energy, so counts and shares are approximate.", "A shell's centre is the mean energy of the middle 80% of its filled states, over all its element's atoms, and its marks are the means around their 10% and 90% points. Its count includes its share of the bonds, so a formally empty shell has one too.", "Energies are from the Fermi level, and states are counted down to −12 eV, or −17 for La 5d, Bi 6s and Bi 6p. A shell may have gaps between its marks, so its centre is a mean and needn't be a level. Weight in a distant band can pull a mark far out, and the centre too.", "Densities of states are of both spins, and are converged to about 5%, except beside narrow peaks and in dips. Those at the Fermi level are averaged over about 0.1 eV, so beside a steep edge they take in its tail.", "The rest of the states lies in shells that aren't named, such as most elements' outer s, or in no orbital, as between the atoms. Most metals' empty p shells aren't projected on, so their neighbours' counts and shares take in part of that weight.", "The d shell of La is wide enough to take in part of the neighbours' states, so its weight in the filled states and at the Fermi level can be too high.", "The f shell of La is empty in the free atom, so its count is mixed in from other states, and its weight in the filled states and at the Fermi level depends much on the projection.", "These states are calculated without spin–orbit coupling, which would split Bi 6p.", "The remaining notes are on the crystal's structure and ground state.", "r²SCAN puts the magnetic metals Cr, Fe and Co too low in energy beside many of their compounds, so one that has been made can seem unstable, most of all where that element is among its competing phases."], "caution": "The crystal's structure or ground state is in some doubt; see the notes after the results.", "structure": {"cell": {"a": 7.534, "c": 10.483}, "sites": [["La", "4b", 0, 0.5, 0.25], ["La", "8h", 0.2315, 0.7315, 0], ["Co", "4d", 0, 0.5, 0], ["Bi", "4a", 0, 0, 0.25]], "relaxed_in": "r²SCAN+rVV10", "starting_structure": "a calculated one from the Open Quantum Materials Database"}, "values": {"filled_shells": {"La 5d": {"electrons_per_atom": 2.2, "centre_eV": -2.15, "lower_mark_eV": -3.6, "upper_mark_eV": -0.3}, "La 4f": {"electrons_per_atom": 0.2, "centre_eV": -1.72, "lower_mark_eV": -2.9, "upper_mark_eV": -0.3}, "Co 3d": {"electrons_per_atom": 7.9, "centre_eV": -2.48, "lower_mark_eV": -3.1, "upper_mark_eV": -1.5}, "Bi 6s": {"electrons_per_atom": 1.7, "centre_eV": -10.96, "lower_mark_eV": -11.1, "upper_mark_eV": -10.9}, "Bi 6p": {"electrons_per_atom": 3.7, "centre_eV": -2.56, "lower_mark_eV": -3.3, "upper_mark_eV": -1.9}}, "states_at_the_fermi_level_per_eV_per_atom": 0.55, "mean_states_per_eV_per_atom_in_ranges_from_the_fermi_level": {"−1.5 to 0 eV": 0.49, "−0.3 to 0 eV": 0.62, "0 to 0.3 eV": 0.58, "0 to 1.5 eV": 1.22}, "shares_at_the_fermi_level_percent": {"La 5d": 66, "La 4f": 9, "Co 3d": 8, "Bi 6p": 3, "the rest": 14}, "states_at_the_fermi_level_per_eV_per_atom_of_its_element": {"La 5d": 0.61, "La 4f": 0.078, "Co 3d": 0.21, "Bi 6s": 0.01, "Bi 6p": 0.089}}, "ground_state": {"method": "r²SCAN+rVV10", "program": "our DFT code", "energy_above_hull_meV_per_atom": 53, "magnetic_order": "none"}, "notes_on_the_results": {"notes": ["Within 1.5 eV of the Fermi level the density of states, per eV and atom and averaged over about 0.1 eV, is highest (2.08) at +0.90 eV. Within 1.5 eV of the Fermi level it is lowest (0.28) at −1.05 eV.", "The remaining notes are on the crystal's structure and ground state.", "Another structure of this formula, one built by analogy with a form of La₃CoSb, in space group Pnma, lies 52 meV per atom below the crystal."]}, "run_times": {"this_property": ["Our DFT code, r²SCAN+rVV10 single point with density of states (10 atoms, 7×7×7 k-mesh, 13×13×13 k-mesh for the density of states): 37 s on 16 vCPUs (AMD EPYC)."]}}